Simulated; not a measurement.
{"formula": "Nd2RhSi3", "space_group": "P6/mmm", "property": "orbital make-up of the electronic states", "method": {"name": "r²SCAN, with Löwdin's projections of the states", "program": "our DFT code", "known_error": "In our tests on 61 crystals, our DFT code and VASP agreed within 0.05 eV on a centre and 1 point on a share nine times in ten, but another choice of orbitals often changes a share by 10 to 60% of itself, and typically moves a centre by 0.1 eV, or by 0.3 for an early metal's d and 0.7 for a metal's p."}, "notes": ["Our DFT code projects the states on free atoms' orbitals, made orthogonal by Löwdin's method, and our own script averages over energy, so counts and shares are approximate.", "A shell's centre is the mean energy of the middle 80% of its filled states, over all its element's atoms, and its marks are the means around their 10% and 90% points. Its count includes its share of the bonds, so a formally empty shell has one too.", "Energies are from the Fermi level, and states are counted down to −12 eV, or −17 for Nd 5d and Si 3p. A shell may have gaps between its marks, so its centre is a mean and needn't be a level. Weight in a distant band can pull a mark far out, and the centre too.", "Densities of states are of both spins, and are converged to about 5%, except beside narrow peaks and in dips. Those at the Fermi level are averaged over about 0.1 eV, so beside a steep edge they take in its tail.", "The rest of the states lies in shells that aren't named, such as most elements' outer s, or in no orbital, as between the atoms. Most metals' empty p shells aren't projected on, so their neighbours' counts and shares take in part of that weight.", "The d shell of Nd is wide enough to take in part of the neighbours' states, so its weight in the filled states and at the Fermi level can be too high.", "The remaining notes are on the crystal's structure and ground state.", "Nd is calculated as trivalent, with its 4f electrons held in the core, so their moment and levels are left out. Its PAW file is pslibrary's, regenerated with an added f projector that was set by agreement with VASP."], "values": {"filled_shells": {"Nd 5d": {"electrons_per_atom": 2.2, "centre_eV": -2.42, "lower_mark_eV": -7.1, "upper_mark_eV": -0.4}, "Rh 4d": {"electrons_per_atom": 8.4, "centre_eV": -2.56, "lower_mark_eV": -4.3, "upper_mark_eV": -1.0}, "Si 3p": {"electrons_per_atom": 2.9, "centre_eV": -3.15, "lower_mark_eV": -6.8, "upper_mark_eV": -0.9}}, "states_at_the_fermi_level_per_eV_per_atom": 0.39, "mean_states_per_eV_per_atom_in_ranges_from_the_fermi_level": {"−1.5 to 0 eV": 0.62, "−0.3 to 0 eV": 0.43, "0 to 0.3 eV": 0.33, "0 to 1.5 eV": 0.32}, "shares_at_the_fermi_level_percent": {"Nd 5d": 43, "Si 3p": 31, "Rh 4d": 16, "the rest": 10}, "states_at_the_fermi_level_per_eV_per_atom_of_its_element": {"Nd 5d": 0.5, "Rh 4d": 0.38, "Si 3p": 0.24}}, "structure": {"cell": {"a": 8.221, "c": 4.237}, "sites": [["Nd", "1a", 0, 0, 0], ["Nd", "3f", 0.5, 0, 0], ["Rh", "2d", "1/3", "2/3", 0.5], ["Si", "6m", 0.1673, 0.3346, 0.5]], "relaxed_in": "r²SCAN", "starting_structure": "a calculated one from the Materials Project"}, "ground_state": {"method": "r²SCAN", "program": "our DFT code", "energy_above_hull_meV_per_atom": 0, "magnetic_order_without_4f_moments": "none"}, "notes_on_the_results": {"notes": ["Within 1.5 eV of the Fermi level the density of states, per eV and atom and averaged over about 0.1 eV, is highest (1.03) at −1.45 eV. It stays above half of that from −2.33 to −0.68 eV, which reaches beyond those 1.5 eV. Within 1.5 eV of the Fermi level it is lowest (0.23) at +1.45 eV.", "The remaining notes are on the crystal's structure and ground state.", "The crystal's relaxation began in space group P6_3/mmc with 24 atoms in the primitive cell, and ended within 0.03 Å of the higher symmetry of space group P6/mmm."]}, "run_times": {"this_property": ["Our DFT code, r²SCAN single point with density of states (12 atoms, 225 k-points, 1,296-point k-mesh for the density of states): 20 s on 16 vCPUs (AMD EPYC)."]}}